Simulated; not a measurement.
{"formula": "SrGaAlSe4", "space_group": "P4/nbm", "property": "Seebeck coefficient against doping and temperature", "of": {"carriers": "electrons"}, "method": {"name": "Boltzmann equation at a constant relaxation time, on HSE06's bands with spin–orbit coupling, as our own script fitted them to its levels and r²SCAN's", "program": "The DFT code and BoltzTraP2 26.3.1", "known_error": "In our only tests with gaps over 1 eV in r²SCAN, on three oxides and TiCoSb, whose gaps reach 2.2 eV, it fell short of all 14 measured coefficients, typically by a third."}, "notes": ["BoltzTraP2 interpolated the bands from 149 k-points that symmetry leaves distinct, and misses further points near the edges by about 2 meV.", "Each mass is that of one parabolic band with as many electrons and the same conductivity or Seebeck coefficient.", "The values without an axis are for grains of all orientations side by side.", "While one sign of carrier conducts, the coefficient depends on how the relaxation time changes with energy, and not on its length. The second set of values has scattering in proportion to the density of states, which in doped crystals missed measurements by more, nearly always falling short, and sometimes had the wrong sign.", "Doping only moves the Fermi level in the static crystal's bands, which is crude at 10²¹ per cm³. Phonon drag and polarons are left out, and whether the crystal can be so doped or so heated isn't calculated.", "The remaining notes are on the crystal's structure and ground state.", "The gap in r²SCAN+rVV10 is typically 20 to 30% too narrow, by our tests."], "caution": "Some of these results are doubtful; see the notes after them.", "structure": {"origin_choice": 2, "cell": {"a": 7.733, "c": 6.201}, "sites": [["Sr", "2a", 0.25, 0.25, 0], ["Ga", "2d", 0.75, 0.25, 0.5], ["Al", "2c", 0.75, 0.25, 0], ["Se", "8m", 0.0814, 0.9186, 0.2468]], "relaxed_in": "r²SCAN+rVV10", "starting_structure": "a calculated one, made by putting other elements into a structure from the Materials Project or the Crystallography Open Database and relaxing it with the learned potential PET-OMat"}, "values": {"net_doping_per_cm3": [1e+18, 1e+19, 1e+20, 1e+21], "seebeck_coefficient_microvolt_per_K": {"300 K": [-357, -171, -51, null], "600 K": [-449, -256, -105, null], "900 K": [-513, -318, -153, null]}, "seebeck_coefficient_with_scattering_by_density_of_states_microvolt_per_K": {"300 K": [-309, -131, -23, null], "600 K": [-396, -204, -52, null], "900 K": [-446, -251, -80, null]}, "seebeck_coefficient_by_axis_microvolt_per_K": {"a": {"300 K": [-355, -170, -51, null], "600 K": [-448, -255, -104, null], "900 K": [-511, -316, -150, null]}, "c": {"300 K": [-358, -172, -52, null], "600 K": [-450, -257, -106, null], "900 K": [-515, -320, -156, null]}}, "conductivity_over_relaxation_time_1e18_per_ohm_m_s": {"300 K": [0.087, 0.87, 8.0, null], "600 K": [0.084, 0.84, 7.9, null], "900 K": [0.081, 0.81, 7.7, null]}, "conductivity_over_relaxation_time_by_axis_1e18_per_ohm_m_s": {"a": {"300 K": [0.062, 0.61, 5.6, null], "600 K": [0.059, 0.59, 5.5, null], "900 K": [0.057, 0.57, 5.4, null]}, "c": {"300 K": [0.14, 1.4, 13, null], "600 K": [0.13, 1.3, 13, null], "900 K": [0.13, 1.3, 12, null]}}, "fermi_level_above_the_conduction_band_bottom_eV": {"300 K": [-0.04, 0.03, 0.21, null], "600 K": [-0.14, -0.01, 0.2, null], "900 K": [-0.26, -0.07, 0.17, null]}, "conductivity_mass_in_electron_masses": {"300 K": [0.32, 0.33, 0.35, null], "600 K": [0.33, 0.34, 0.36, null], "900 K": [0.35, 0.35, 0.36, null]}, "seebeck_mass_in_electron_masses": {"300 K": [0.34, 0.34, 0.37, null], "600 K": [0.35, 0.36, 0.41, null], "900 K": [0.39, 0.39, 0.45, null]}, "highest_power_factor_over_relaxation_time_1e10_W_per_m_K2_s": {"300 K": 3.5, "600 K": 14, "900 K": 26}, "doping_at_that_power_factor_per_cm3": {"300 K": 5e+20, "600 K": 5e+20, "900 K": 6e+20}, "seebeck_coefficient_at_that_power_factor_microvolt_per_K": {"300 K": -32, "600 K": -61, "900 K": -84}, "with_a_coefficient_of_at_least_100_microvolt_per_K": {"highest_power_factor_over_relaxation_time_1e10_W_per_m_K2_s": {"300 K": 2.6, "600 K": 8.9, "900 K": 24}, "doping_at_that_power_factor_per_cm3": {"300 K": 2e+19, "600 K": 1e+20, "900 K": 3e+20}, "seebeck_coefficient_at_that_power_factor_microvolt_per_K": {"300 K": -133, "600 K": -100, "900 K": -101}}, "gap_of_these_bands_eV": 2.68}, "ground_state": {"method": "r²SCAN+rVV10", "program": "dft", "energy_above_hull_meV_per_atom": 8, "magnetic_order": "none"}, "notes_on_the_results": {"notes": ["The bands are r²SCAN's, corrected by a fit to HSE06's own levels at 48 k-points. Near the edges the fit misses a point that is left out of it by about 9 meV, on average.", "The bands have a gap of 2.68 eV, against a gap of 2.23 eV in r²SCAN with spin–orbit coupling.", "Within 0.3 eV of their bottom, the conduction bands have minima at Z (one valley) and at Γ (one valley, 0.27 eV higher). Valleys with a barrier of under 15 meV between them count as one.", "A null Seebeck coefficient at one doping is where the Fermi level would lie over 0.5 eV beyond the gap, which wasn't calculated.", "The highest power factor is sought among the dopings of 10¹⁷ to 10²¹ per cm³ that give the coefficient the carriers' own sign, and leave the Fermi level within 0.5 eV of the gap. At 300 and 600 K it is still rising at one of those limits. At 300, 600 and 900 K its coefficient is under 100 μV/K in size, so the carriers' own conduction of heat would leave a poor thermoelectric."]}, "run_times": {"this_property": ["r²SCAN single point, 2 runs (14 atoms): 10 s (36 k-points) and 15 s (96 k-points) on 4 vCPUs (AMD EPYC).", "r²SCAN single point with band energies, 3 runs (14 atoms, 36 k-points): from 11 s (bands at 13 k-points) to 20 s (bands at 37 k-points) on 4 vCPUs (AMD EPYC), summing to 44 s.", "r²SCAN+SOC single point with band energies, 5 runs (14 atoms, 36 k-points): from 9 s (bands at 7 k-points) to 52 s (bands at 84 k-points) on 16 vCPUs, summing to 2.1 min.", "Gaussian-process model of a hybrid's correction to the bands, 4 runs: 2 to 3 s each on 4 vCPUs (AMD EPYC), summing to 10 s.", "HSE06+SOC single point with band energies, 7 runs (14 atoms, 3×3×3 k-mesh, bands at 6 k-points, light settings): 99 s to 3.6 min each on 32 vCPUs (Intel Xeon), summing to 19 min.", "BoltzTraP2, band interpolation and Boltzmann transport (14 atoms, 12 bands, 149 irreducible k-points): 3 s on 4 vCPUs (AMD EPYC).", "BoltzTraP2, band interpolation and search for valleys (14 atoms, 12 bands, 149 irreducible k-points): 2 s on 4 vCPUs (AMD EPYC).", "Together these used 11 vCPU-hours."]}}